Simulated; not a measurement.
{"material": "P6₃/mmc Nd(0001) on Pa-3 PdSb₂(110)", "family": "joints between two conductors", "design": {"substrate": "PdSb2", "film": "Nd", "fit": 1}, "method": "One abrupt interface between two stoichiometric slabs in vacuum, at 0 K, with the film strained to the substrate. Indices are on the axes of each space group's standard setting. Each crystal was relaxed beforehand in r²SCAN+rVV10 in VASP. The learned potential PET-MAD ranked its faces and endings, and with D3 chose the arrangement, and but for magnetic metals and some other magnets set the film's thinning and inner displacements and each slab's far face, which DFT holds as they are. r²SCAN+rVV10 in our DFT code (PAW, 480 eV, dipole correction) relaxed up to 6 Å on each side of the interface, and the same atoms of each slab alone, for up to three pairs of endings. The values are those of the pair with the highest work of separation less the cost of its two cuts, which is the potential's less what the bare slabs gain in DFT.", "check_against_measurements": {"summary": "The works were compared with published values for 30 pairs. The 6 pairs of solid elements, whose values rest on estimated surface energies, were 0.27 J/m² off (root mean square), but the 24 of a metal on a carbide, nitride or boride, mostly measured as liquid drops and then raised by 28% (the median by which the solid metals' calculated surface energies exceed their liquids' measured surface tensions), were 1.3 J/m² too high on average, and their differences hardly beat predicting none (1.15 against 1.26 J/m²). The work functions of 41 faces, nearly all of elements, were 0.31 eV off, and 0.11 eV too low on average. Works between other compounds, and the distance, are unchecked. About a fifth of the library was added after this comparison: most of its magnets, ordered alloys and semimetals, every crystal of over 24 atoms, and those with Pr, Nd or a noble gas.", "properties": {"work of separation": {"bar": "missed, with an error in a change of 1.18 J/m², against a bar of 0.45 and 1.44 for predicting no change", "least_change_taken_as_resolved": "1.45 J/m²"}, "contact potential": {"bar": "missed, with an error in a change of 0.41 eV, against a bar of 0.30 and 0.82 for predicting no change", "least_change_taken_as_resolved": "0.45 eV"}}}, "warnings": ["The 4f electrons of Nd are held in the core, as for a trivalent atom, by pslibrary's PAW files with an added f projector that was set by agreement with VASP.", "Nothing tests how far the two crystals would react in time, or whether this interface could be grown. Other faces, endings or oxygen contents can give very different values."], "caution": "Some of these results are doubtful; see the notes after them.", "substrate": {"formula": "PdSb2", "space_group": "Pa-3", "lattice_lengths_A": [6.495, 6.495, 6.495], "face": "(110)", "cells_in_the_ending": 1, "outer_planes_before_relaxing": "Sb₂, Pd₂Sb₂ at 1.2 Å, Sb₂ at 2.3 Å", "on_the_relaxed_bare_face": "each element's outermost atom lies at a depth of 0.0 Å for Sb and 1.5 Å for Pd", "bare_work_function_eV": 4.68}, "film": {"formula": "Nd", "space_group": "P6_3/mmc", "lattice_lengths_A": [3.691, 3.691, 11.843], "face": "(0001)", "cells_in_the_ending": 1, "outer_planes_before_relaxing": "Nd, Nd at 3.0 Å", "note": "The lattice lengths are the unstrained crystal's, and the bare levels the strained film's.", "bare_work_function_eV": 3.35}, "fit": "10 cells of Nd(0001) on 2 of PdSb₂(110), with [1-100] along [001], in 119.3 Å² and 112 atoms; the film is strained by +1.6% and −0.4% in the plane and −1.0% along its normal", "values": {"work_of_separation_J_per_m2": 3.03, "shortest_distance_across_A": 2.96, "contact_potential_eV": -1.33}, "standard_errors": {}, "definitions": {"work_of_separation_J_per_m2": "The energy to part the interface into two relaxed slabs, with the film still strained.", "shortest_distance_across_A": "The shortest distance between an atom of the substrate and one of the film.", "contact_potential_eV": "The film's work function less the substrate's, on the bare faces that join."}, "search": ["the learned potential PET-MAD, with D3's dispersion, relaxed 48 placings of 3 pairs of endings, and has a work of separation of 2.50 J/m² for this one", "PdSb₂ ends, before relaxing and in one cell of its face, in Sb₂, Pd₂Sb₂ at 1.2 Å, Sb₂ at 2.3 Å", "Nd ends, before relaxing and in one cell of its face, in Nd, Nd at 3.0 Å", "the potential has no spin, and was given La in place of Nd"], "other_endings": ["in the same DFT with PdSb₂ ending in Pd₂Sb₂, Sb₂ at 1.1 Å, Pd₂Sb₂ at 2.3 Å, which ranks 0.26 J/m² behind: contact potential −1.17 eV and work of separation 2.77 J/m², with a bare work function of 4.51 eV for PdSb₂ and Nd–Pd nearest across (its joined cell's furthest atom, of Nd, moved 1.47 Å; less sure, for a rearranged joined cell, a rearranged bare slab and a slab that may have changed form)"], "bonding": "shortest distance across 2.96 Å (Nd–Pd, the film's atom first); contacts within 1.17 times their covalent radii and 0.7 Å of both atoms' shortest: Nd–Pd 7.5 per nm² at 2.96–3.49 Å, Nd–Sb 34.4 per nm² at 2.97–3.79 Å", "structure": {"cell_A": [[6.495, 0.0, 0.0], [0.0, 18.37, 0.0], [0.0, 0.0, 38.4]], "symbols": "Pd Pd Sb Sb Sb Sb Pd Pd Sb Sb Sb Sb Pd Pd Sb Sb Sb Sb Pd Pd Sb Sb Sb Sb Pd Pd Sb Sb Sb Sb Pd Pd Sb Sb Sb Sb Pd Pd Sb Sb Sb Sb Pd Pd Sb Sb Sb Sb Pd Pd Sb Sb Sb Sb Pd Pd Sb Sb Sb Sb Pd Pd Sb Sb Sb Sb Pd Pd Sb Sb Sb Sb Nd Nd Nd Nd Nd Nd Nd Nd Nd Nd Nd Nd Nd Nd Nd Nd Nd Nd Nd Nd Nd Nd Nd Nd Nd Nd Nd Nd Nd Nd Nd Nd Nd Nd Nd Nd Nd Nd Nd Nd", "substrate_atoms": 72, "positions_from_the_learned_potential_A": [[6.42, 4.66, 7.84], [0.19, 0.03, 7.86], [2.33, 5.69, 7.68], [4.12, 3.43, 7.62], [5.53, 7.01, 8.55], [2.71, 18.36, 8.5], [3.3, 2.26, 9.91], [3.2, 6.92, 9.91], [5.72, 1.16, 9.94], [0.92, 3.45, 9.88], [4.07, 4.62, 10.98], [0.72, 6.92, 10.9], [6.49, 18.35, 12.19], [0.01, 4.61, 12.15], [2.42, 1.13, 12.17], [4.06, 8.01, 12.18], [5.67, 2.3, 13.3], [2.43, 4.59, 13.33], [3.25, 6.89, 14.46], [3.25, 2.3, 14.46], [5.67, 5.73, 14.46], [0.82, 8.05, 14.46], [4.01, 0.0, 15.61], [0.82, 2.33, 15.63], [6.49, 4.58, 16.81], [6.43, 0.01, 16.72], [2.42, 5.74, 16.73], [4.06, 3.42, 16.77], [5.76, 6.92, 17.92], [2.33, 18.36, 17.93], [3.11, 2.3, 19.06], [3.33, 6.96, 18.99], [5.48, 1.12, 18.96], [0.68, 3.37, 19.43], [4.17, 4.65, 20.09], [1.07, 6.64, 20.19], [6.42, 13.84, 7.84], [0.19, 9.22, 7.86], [2.33, 14.88, 7.68], [4.12, 12.61, 7.62], [5.53, 16.19, 8.55], [2.71, 9.18, 8.5], [3.3, 11.44, 9.91], [3.2, 16.11, 9.91], [5.72, 10.34, 9.94], [0.92, 12.64, 9.88], [4.07, 13.8, 10.98], [0.72, 16.1, 10.9], [6.49, 9.17, 12.19], [0.01, 13.79, 12.15], [2.42, 10.31, 12.17], [4.06, 17.2, 12.18], [5.67, 11.48, 13.3], [2.43, 13.78, 13.33], [3.25, 16.07, 14.46], [3.25, 11.48, 14.46], [5.67, 14.91, 14.46], [0.82, 17.23, 14.46], [4.1, 9.2, 15.59], [0.83, 11.49, 15.6], [6.49, 13.76, 16.76], [0.04, 9.2, 16.75], [2.39, 14.89, 16.66], [4.07, 12.62, 16.73], [5.65, 16.07, 17.98], [2.49, 9.27, 17.93], [3.41, 11.62, 19.14], [3.11, 15.96, 18.97], [5.71, 10.24, 19.1], [0.87, 12.57, 19.12], [4.5, 14.0, 20.13], [0.69, 16.41, 20.44], [3.64, 0.88, 30.78], [5.84, 0.89, 27.98], [4.63, 2.67, 24.79], [0.15, 0.82, 21.91], [3.64, 4.56, 30.78], [5.84, 4.57, 27.98], [4.79, 6.42, 25.07], [6.29, 4.52, 22.44], [0.39, 2.72, 30.78], [2.59, 2.73, 27.98], [1.37, 4.43, 25.43], [2.9, 2.68, 22.24], [3.64, 8.23, 30.78], [5.84, 8.24, 27.98], [4.15, 9.7, 24.75], [5.06, 7.95, 21.34], [0.39, 6.39, 30.78], [2.59, 6.41, 27.98], [0.95, 8.45, 24.63], [2.78, 6.21, 22.75], [3.64, 11.9, 30.78], [5.84, 11.92, 27.98], [4.45, 13.53, 25.17], [5.28, 11.64, 22.05], [0.39, 10.07, 30.78], [2.59, 10.08, 27.98], [1.27, 11.86, 24.72], [1.93, 9.83, 21.09], [3.64, 15.58, 30.78], [5.84, 15.59, 27.98], [4.48, 17.72, 24.92], [5.5, 15.4, 23.04], [0.39, 13.74, 30.78], [2.59, 13.75, 27.98], [1.61, 15.72, 24.75], [1.92, 13.81, 21.82], [0.39, 17.41, 30.78], [2.59, 17.43, 27.98], [1.28, 0.74, 24.84], [3.65, 17.78, 21.06]], "relaxed_positions_A": [[6.42, 4.66, 7.84], [0.19, 0.03, 7.86], [2.33, 5.69, 7.68], [4.12, 3.43, 7.62], [5.53, 7.01, 8.55], [2.71, 18.36, 8.5], [3.3, 2.26, 9.91], [3.2, 6.92, 9.91], [5.72, 1.16, 9.94], [0.92, 3.45, 9.88], [4.07, 4.62, 10.98], [0.72, 6.92, 10.9], [6.49, 18.35, 12.19], [0.01, 4.61, 12.15], [2.42, 1.13, 12.17], [4.06, 8.01, 12.18], [5.67, 2.3, 13.3], [2.43, 4.59, 13.33], [3.25, 6.89, 14.46], [3.25, 2.3, 14.46], [5.67, 5.73, 14.46], [0.82, 8.05, 14.46], [4.07, 0.0, 15.47], [0.82, 2.33, 15.62], [6.53, 4.59, 16.86], [6.41, -0.02, 16.67], [2.46, 5.76, 16.79], [4.1, 3.43, 16.75], [5.74, 7.07, 17.9], [2.34, 18.28, 17.65], [3.21, 2.1, 18.99], [3.4, 6.84, 19.12], [5.48, 0.68, 19.08], [0.76, 3.06, 19.23], [3.72, 4.45, 20.04], [1.72, 8.06, 22.63], [6.42, 13.84, 7.84], [0.19, 9.22, 7.86], [2.33, 14.88, 7.68], [4.12, 12.61, 7.62], [5.53, 16.19, 8.55], [2.71, 9.18, 8.5], [3.3, 11.44, 9.91], [3.2, 16.11, 9.91], [5.72, 10.34, 9.94], [0.92, 12.64, 9.88], [4.07, 13.8, 10.98], [0.72, 16.1, 10.9], [6.49, 9.17, 12.19], [0.01, 13.79, 12.15], [2.42, 10.31, 12.17], [4.06, 17.2, 12.18], [5.67, 11.48, 13.3], [2.43, 13.78, 13.33], [3.25, 16.07, 14.46], [3.25, 11.48, 14.46], [5.67, 14.91, 14.46], [0.82, 17.23, 14.46], [4.07, 9.17, 15.71], [0.85, 11.55, 15.62], [6.42, 13.81, 16.79], [0.14, 9.28, 16.75], [2.39, 14.82, 16.63], [4.06, 12.52, 16.79], [5.48, 16.07, 17.93], [2.54, 9.14, 18.22], [3.71, 11.31, 19.17], [2.87, 16.05, 18.93], [6.19, 10.47, 19.19], [0.23, 13.66, 19.59], [3.23, 13.72, 20.05], [0.08, 18.13, 23.13], [2.56, 1.82, 30.89], [4.76, 1.83, 28.09], [3.66, 3.55, 25.26], [-1.37, 2.23, 21.76], [2.56, 5.49, 30.89], [4.76, 5.5, 28.09], [3.51, 7.49, 25.3], [7.18, 5.97, 20.34], [-0.68, 3.65, 30.89], [1.52, 3.67, 28.09], [0.6, 5.65, 24.71], [1.83, 3.12, 22.34], [2.56, 9.16, 30.89], [4.76, 9.18, 28.09], [3.5, 10.87, 24.9], [4.72, 8.77, 21.34], [-0.68, 7.33, 30.89], [1.52, 7.34, 28.09], [0.13, 9.32, 25.01], [4.07, 5.73, 22.7], [2.56, 12.84, 30.89], [4.76, 12.85, 28.09], [3.89, 14.68, 24.97], [5.12, 12.42, 22.12], [-0.68, 11.0, 30.89], [1.52, 11.01, 28.09], [0.53, 12.83, 25.05], [1.8, 11.09, 21.45], [2.56, 16.51, 30.89], [4.76, 16.53, 28.09], [3.49, 18.27, 24.42], [5.02, 16.27, 21.06], [-0.68, 14.68, 30.89], [1.52, 14.69, 28.09], [0.62, 16.36, 25.53], [1.59, 15.02, 22.35], [-0.68, 18.35, 30.89], [1.52, 18.36, 28.09], [0.36, 1.89, 25.36], [1.95, 18.4, 20.68]], "largest_force_eV_per_A": 0.112}, "notes_on_the_results": {"warnings": ["The joined cell has rearranged, moving an atom of Sb in PdSb₂ by 3.6 Å and an atom of Nd in Nd by 3.1 Å, and another search could end elsewhere.", "The crystals have begun to react or mix, and the values include that. These atoms have lost at least half of their shortest bonds to their own crystal, and are bonded to the other: 1 Sb of PdSb₂ (from Sb to Nd) and 1 Sb of PdSb₂ (from Pd to Nd).", "In the joined cell, through much of the slab of Nd, some distances between neighbours have changed by about 0.4 Å beyond any strain, so it may no longer have the structure that is named.", "Relaxation hadn't settled in the joined cell (0.11 eV/Å)."]}, "run_times": ["structure search with the learned potential PET-MAD and D3 (112 atoms): 264 s on 16 vCPUs (AMD EPYC).", "r²SCAN+rVV10 relaxation of a slab in our DFT code, 7 runs (72 to 112 atoms): 212 to 3,821 s each on 16 vCPUs (AMD EPYC, Intel Xeon).", "r²SCAN+rVV10 single point of a slab in our DFT code, 4 runs (72 to 112 atoms): 101 to 470 s each on 16 vCPUs (AMD EPYC).", "r²SCAN+rVV10 relaxation of a slab in our DFT code (40 atoms): 1,232 s on 16 vCPUs (AMD EPYC).", "r²SCAN+rVV10 single point of a slab in our DFT code (40 atoms): 110 s on 16 vCPUs (AMD EPYC)."]}